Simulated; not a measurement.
{"formula": "K2Cd2Te2Se", "space_group": "C2/m", "property": "refractive index and optical absorption", "method": {"name": "r²SCAN+rVV10 by independent particles, moved to HSE06's gap, without excitons, local fields, phonons or spin–orbit coupling", "program": "dft", "known_error": "In our tests on 54 crystals with direct gaps over 1.2 eV, it missed the refractive index measured below the gap by 3% on average, while Abbe numbers were about a quarter too high, and absorption near the edge was often only half the measured."}, "notes": ["If p, d or f levels of Te form a band edge, spin–orbit coupling mixes them, which can shrink the spread between polarisations.", "The onsets share the error of HSE06's gap. In our tests on 150 semiconductors to which it gave 1 to 4 eV, HSE06 missed the measured gap by 0.3 eV on average, and was up to about 1 eV too narrow in ionic ones.", "The remaining notes are on the crystal's structure and ground state.", "The gap in r²SCAN+rVV10 is typically 20 to 30% too narrow, by our tests.", "With spin–orbit coupling a gap in r²SCAN+rVV10 is usually too narrow, so it needn't be nearer the real one than the gap without."], "caution": "Some of these results are doubtful; see the notes after them.", "values": {"refractive_index_at_long_wavelengths": 2.37, "electronic_permittivity": 5.63, "refractive_index_at_589_nm": 2.65, "refractive_index_at_589_nm_by_polarisation": {"at 15° from c": 2.53, "along b": 2.71, "at 17° from a": 2.71}, "birefringence_at_long_wavelengths": 0.112, "birefringence_at_589_nm": 0.188, "abbe_number": null, "onset_of_direct_absorption_at_1_per_μm_eV": 2.34, "onset_above_band_gap_eV": 0.07, "onset_of_direct_absorption_at_10_per_μm_eV": 2.74, "direct_absorption_at_589_nm_per_μm": 0, "efficiency_of_an_ideal_solar_cell_0.5_μm_thick_by_direct_absorption_percent": 15.2}, "structure": {"cell": {"a": 14.835, "b": 4.559, "c": 8.277, "beta": 121.91}, "sites": [["K", "4i", 0.4388, 0, 0.6846], ["Cd", "4i", 0.194, 0, 0.0798], ["Te", "4i", 0.1823, 0, 0.7143], ["Se", "2a", 0, 0, 0]], "relaxed_in": "r²SCAN+rVV10", "starting_structure": "a calculated one from the Alexandria database"}, "ground_state": {"method": "r²SCAN+rVV10", "program": "dft", "energy_above_hull_meV_per_atom": 19, "magnetic_order": "none"}, "notes_on_the_results": {"notes": ["Every transition is moved up by 0.40 eV, which makes the least direct gap 2.27 eV, as in HSE06. That is also its band gap.", "The transition across r²SCAN+rVV10's least direct gap, at Γ, is allowed: its Kane energy 2|p|²/m is 2.33 eV, as a mean over polarisations. Another strong transition lies only 0.05 eV higher, and isn't counted.", "Some polarisation reaches 1 per μm at 2.29 eV, and at 2.45 eV all of them do, a spread of 0.15 eV. The first polarisation lies along b and the last perpendicular to the ab plane, 90° apart.", "Up to 9 eV, the mean ε₂, smoothed by 0.1 eV, has peaks of 5.8 at 3.6 eV and 9.0 at 5.4 eV.", "The mean index rises by 0.3475 from 656 to 486 nm, for an Abbe number of 4.8, which doesn't count, since the crystal absorbs at or near those wavelengths.", "Sunlight (AM1.5G) offers 9.4 mA/cm² above the band gap of 2.27 eV, of which a film 500 nm thick on a mirror, with no reflection at its front, absorbs 8.4. With only the radiative loss of a perfect absorber with that gap, a film's efficiency would be 15.2%.", "Spin–orbit coupling, which is left out, narrows the least direct gap by 0.22 eV, and may move the onsets by as much. The absorption at 589 nm could then be much stronger."]}, "run_times": {"this_property": ["HSE06 single point with band energies (7 atoms, 45 k-points, bands at 9 k-points): 34 s on 16 vCPUs (Intel Xeon).", "r²SCAN+rVV10 single point with independent-particle optics (7 atoms, 72 k-points, 36-point k-mesh for the optics, 95 bands, k·p interpolation between the k-points): 89 s on 4 vCPUs (Intel Xeon).", "r²SCAN+rVV10 single point with independent-particle optics (7 atoms, 72 k-points, 1 k-point for the optics, 15 empty bands): 32 s on 4 vCPUs (Intel Xeon).", "Together these used 17 vCPU-minutes."]}}